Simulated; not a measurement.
{"formula": "LaPd4Bi", "space_group": "F-43m", "property": "magnetic ground state among collinear orders", "method": {"name": "r²SCAN", "program": "dft", "known_error": "On metals with no moment on V to Ni or in an f shell in our tests, it told rightly whether a magnet has a net moment or is an antiferromagnet in 4 of 7, gave moments to 7 of 18 that have no magnetic order, and made weak magnets' moments several times too large. Its competing phases and elements may have used any of our builds. Put on one zero, their energies agreed within 0.13 meV per atom in nine of ten, but about one magnetic run in fifty ended in another state."}, "notes": ["The moments are spins alone, and a site's is that within a sphere whose radius is about 0.4 of its atom's shortest bond.", "The values with spin–orbit coupling rest on a further run, with no atom moved and the spins started along c. All the others leave it out.", "The polarisation is averaged over about 0.1 eV."], "caution": "Some of these results are doubtful; see the notes after them.", "structure": {"cell": {"a": 7.766}, "sites": [["La", "4a", 0, 0, 0], ["Pd", "16e", 0.625, 0.625, 0.625], ["Bi", "4c", 0.25, 0.25, 0.25]], "relaxed_in": "r²SCAN", "starting_structure": "a calculated one from the Alexandria database"}, "values": {"magnetic_order": "ferromagnetic", "kind_of_order_is_decided_in_this_method": false, "net_moment_μB_per_formula_unit": 0.47, "magnetisation_T": 0.047, "site_moments_μB": {"Pd": 0.1, "Bi": 0.05}, "spin_polarisation_at_fermi_level_percent": 9, "with_spin_orbit": {"net_spin_moment_μB_per_formula_unit": 0.0}, "without_it_on_the_same_k_points": {"net_spin_moment_μB_per_formula_unit": 0.52}, "list_of_orders": [{"order": "parallel spins", "energy_meV_per_magnetic_atom": 0}, {"order": "no moments", "energy_meV_per_magnetic_atom": 1.8}]}, "ground_state": {"method": "r²SCAN", "program": "dft", "energy_above_hull_meV_per_atom": 104}, "notes_on_the_results": {"notes": ["By their coarse meshes of k-points, the list's energies can be several meV off.", "The magnetic order is undecided, since the lowest states are too close to rank with confidence. One of them has no moments, and the values are for another. DFT often gives a metal weak moments that the real one lacks, so this one's may not be real.", "This is the lowest state found from seven collinear starts. The list's distances and energies, per Pd, are from rougher runs with fewer k-points, on the structure relaxed from parallel spins. With the full k-points, and relaxed only where that promised a gain, the best other state lies 0.8 meV per Pd higher.", "Its states at the Fermi level have no value with spin–orbit coupling, since the ground state and the further runs with it and without it don't all have the same net moment, which may or may not be the coupling's doing.", "The moments vanish in a run with spin–orbit coupling, so the magnetic order that is given may exist only without it."]}}